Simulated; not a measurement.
{"formula": "C16H13N3O4S2", "space_group": "P-1", "property": "Bader charges", "method": {"name": "r²SCAN+rVV10, with Bader's analysis of the density", "program": "our DFT code", "known_error": "In our tests on over 100 crystals, our DFT code's and VASP's mean charges of an element differed by 0.01 e in the median, and by about 0.3 e at most, in perchlorates, where our DFT code's match a calculation with all the electrons."}, "notes": ["Sites are numbered by element in the order of the structure's list, and are given only where an element's atoms differ by 0.05 e or more.", "A Bader charge is not an oxidation state: in a salt it's usually smaller, and in an alloy it also counts how the atoms share the space.", "Our own script averages the atoms' charges, and gives any maximum of the density on a bond between two like atoms of a non-metal or metalloid to those atoms.", "The remaining notes are on the crystal's structure and ground state.", "In a crystal of molecules, the gap in r²SCAN+rVV10 was typically 35 to 45% narrower than by G₀W₀ in our tests."], "values": {"mean_charges_e": {"C": 0.14, "H": 0.08, "O": -1.36, "N": -1.34, "S": 3.13}, "charges_of_unlike_sites_e": {"C1": 0.31, "C2": -0.02, "C3": 1.16, "C4": 0.01, "C5": 0.01, "C6": 1.19, "C7": -0.02, "C8": -0.21, "C9": -0.03, "C10": -0.03, "C11": -0.02, "C12": 0.03, "C13": 0.01, "C14": -0.01, "C15": -0.22, "C16": 0.0, "H1": 0.09, "H2": 0.04, "H3": 0.02, "H4": 0.05, "H5": 0.1, "H6": 0.11, "H7": 0.08, "H8": 0.1, "H9": 0.04, "H10": 0.12, "H11": 0.12, "H12": 0.1, "H13": 0.09, "N1": -1.41, "N2": -1.26, "N3": -1.37}, "mean_basin_volumes_Å3": {"C": 10.1, "H": 6.2, "O": 19.3, "N": 14.4, "S": 5.9}}, "structure": {"cell": {"a": 8.064, "b": 8.107, "c": 12.868, "alpha": 98.53, "beta": 108.32, "gamma": 100.8}, "sites": [["C", "2i", 0.0097, 0.3995, 0.2818], ["C", "2i", 0.1546, 0.7517, 0.7715], ["C", "2i", 0.2157, 0.2521, 0.2239], ["C", "2i", 0.2265, 0.4869, 0.1056], ["C", "2i", 0.2353, 0.3263, 0.1291], ["C", "2i", 0.2411, 0.3029, 0.4162], ["C", "2i", 0.2496, 0.5194, 0.007], ["C", "2i", 0.272, 0.2061, 0.0554], ["C", "2i", 0.2717, 0.8186, 0.4092], ["C", "2i", 0.2832, 0.3961, 0.9341], ["C", "2i", 0.2839, 0.7727, 0.5111], ["C", "2i", 0.297, 0.2359, 0.9582], ["C", "2i", 0.4104, 0.8149, 0.3669], ["C", "2i", 0.4203, 0.2664, 0.4636], ["C", "2i", 0.4403, 0.2303, 0.5686], ["C", "2i", 0.4375, 0.7309, 0.576], ["H", "2i", 0.0089, 0.4741, 0.3591], ["H", "2i", 0.0168, 0.4854, 0.2251], ["H", "2i", 0.1553, 0.8219, 0.8509], ["H", "2i", 0.1597, 0.8414, 0.7166], ["H", "2i", 0.153, 0.857, 0.3628], ["H", "2i", 0.1722, 0.772, 0.5408], ["H", "2i", 0.2024, 0.586, 0.1611], ["H", "2i", 0.2418, 0.6439, 0.988], ["H", "2i", 0.2761, 0.7042, 0.7885], ["H", "2i", 0.3013, 0.4244, 0.8581], ["H", "2i", 0.3275, 0.1408, 0.9032], ["H", "2i", 0.4046, 0.8491, 0.2878], ["H", "2i", 0.4427, 0.6965, 0.6547], ["O", "2i", 0.1338, 0.8752, 0.042], ["O", "2i", 0.1471, 0.1159, 0.6187], ["O", "2i", 0.3096, 0.4215, 0.6895], ["O", "2i", 0.4582, 0.9946, 0.1475], ["N", "2i", 0.1455, 0.3085, 0.4808], ["N", "2i", 0.18, 0.3412, 0.3124], ["N", "2i", 0.2311, 0.0957, 0.2229], ["S", "2i", 0.2532, 0.2665, 0.6025], ["S", "2i", 0.2788, 0.0208, 0.1111]], "relaxed_in": "r²SCAN+rVV10", "starting_structure": "a measured one from the Crystallography Open Database"}, "ground_state": {"method": "r²SCAN+rVV10", "program": "our DFT code", "energy_above_hull_meV_per_atom": 284, "magnetic_order": "none"}, "notes_on_the_results": {"notes": ["The basins leave out 2% of the cell, where the density is under 0.001 electrons per bohr³."]}, "run_times": {"this_property": ["Our DFT code, r²SCAN+rVV10 single point with Bader charges (76 atoms, 72 k-points): 1.7 min on 16 vCPUs (Intel Xeon)."]}}